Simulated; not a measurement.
{"formula": "Na3BaSr2Sb3", "space_group": "Amm2", "property": "Mössbauer parameters", "of": {"nucleus": "121Sb"}, "method": {"name": "r²SCAN+rVV10", "program": "dft", "known_error": "In our tests its isomer shifts missed 16 measured ones by 0.5 mm/s on average, and its quadrupole couplings missed 83 measured ones of various elements, three of them Sb's, by 10% in the median."}, "notes": ["The parameters are for atoms at rest. Velocities are for the γ ray of 37.13 keV. The coupling is eQVzz, for the ground level's tabulated quadrupole moment Q of −543 mb (Stone, IAEA, INDC(NDS)-0833, 2021). A site's number counts its element's sites in the structure's order.", "The isomer shift is against InSb, from the density at the nucleus by a straight line that is fitted to the measured shifts of 16 sites. In our tests that line put InSb itself at +0.47 mm/s, and not at zero. How well it ranks similar crystals hasn't been tested.", "Spin–orbit coupling is left out, which can move the gradients at and beside Sb. In our tests it moved some heavy elements' by next to nothing, and Bi's in Bi₂Se₃ by over half.", "The remaining notes are on the crystal's structure and ground state.", "The gap in r²SCAN+rVV10 is typically 20 to 30% too narrow, by our tests.", "With spin–orbit coupling a gap in r²SCAN+rVV10 is usually too narrow, so it needn't be nearer the real one than the gap without."], "structure": {"cell": {"a": 4.913, "b": 14.52, "c": 8.222}, "sites": [["Na", "2a", 0, 0, 0], ["Na", "4d", 0, 0.1205, 0.3606], ["Ba", "2b", 0.5, 0, 0.6646], ["Sr", "4e", 0.5, 0.2083, 0.0353], ["Sb", "2b", 0.5, 0, 0.2338], ["Sb", "4d", 0, 0.1714, 0.7443]], "relaxed_in": "r²SCAN+rVV10", "starting_structure": "a calculated one from the Open Quantum Materials Database"}, "values": {"sites": {"Sb1": {"isomer_shift_mm_per_s": 1.32, "quadrupole_coupling_mm_per_s": 2.58, "Vzz_1e21_V_per_m2": -5.89, "asymmetry": 0.21, "Vzz_axis": "along a"}, "Sb2": {"isomer_shift_mm_per_s": 1.41, "quadrupole_coupling_mm_per_s": -1.16, "Vzz_1e21_V_per_m2": 2.65, "asymmetry": 0.6, "Vzz_axis": "at 84° to its shortest bond (to Na)"}}, "mean_isomer_shift_mm_per_s": 1.38}, "ground_state": {"method": "r²SCAN+rVV10", "program": "dft", "energy_above_hull_meV_per_atom": 1, "magnetic_order": "none"}, "notes_on_the_results": {"notes": ["By Löwdin's projections, Sb1's valence shell holds 1.61 s and 4.42 p electrons, of which the p orbital along the axis of Vzz holds 1.54 electrons, and the two across it 1.44 each on average; Sb2's valence shell holds 1.53 s and 4.23 p electrons, of which the p orbital along the axis of Vzz holds 1.42 electrons, and the two across it 1.41 each on average. These counts move charge from anions to cations, so they compare only between sites with like neighbours, and to about 0.03 electron. In our tests an imbalance of under 0.2 electron followed the gradient poorly. In a few test crystals an s electron was worth about −19 mm/s of shift, and a p electron +1."]}, "run_times": {"this_property": ["r²SCAN+rVV10 single point with electric field gradients (9 atoms, 144 k-points): 60 s on 4 vCPUs (Intel Xeon).", "r²SCAN+rVV10 single point (9 atoms, 144 k-points): 80 s on 4 vCPUs (Intel Xeon).", "Together these used 9.3 vCPU-minutes."]}}